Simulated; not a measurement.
{"formula": "Rb3LaPu2O9", "space_group": "P3m1", "property": "effective masses", "method": {"name": "r²SCAN without spin–orbit coupling or phonons, as the bare bands' conductivity masses, averaged over each edge's carriers at 300 K", "program": "The DFT code and BoltzTraP2 26.3.1"}, "notes": ["A carrier's mass is the harmonic mean over directions.", "The distance to the next band is the least at one k-point, among the states within 0.1 eV of the edge.", "A density-of-states mass is that of one band with both spins which would hold as many carriers.", "The moments are held in their order, which a real crystal may have lost at 300 K. Another order, even of nearly the same energy, can halve or double a heavy mass.", "In reality an actinide's 5f bands are much changed by spin–orbit coupling and by correlation, which are left out, so the figures for any edge that is made of them are only a rough guide.", "Coordinates of k are in the reciprocal axes of the conventional cell.", "The remaining notes are on the crystal's structure and ground state.", "A partly filled 5f shell has several states in r²SCAN, and a calculation can end in one that is up to 0.1 eV per atom above the lowest, with another gap and another ranking of the magnetic orders. An order of the 5f electrons can distort a crystal far more here than it really does: in our tests it strained a cubic one by 3.5%.", "r²SCAN puts the filled 5f levels of plutonium too high and the empty ones too low, so the real gap may be much wider than r²SCAN's, as it was by 1.5 to 2 eV in our tests of three dioxides.", "With spin–orbit coupling a gap in r²SCAN is usually too narrow, so it needn't be nearer the real one than the gap without.", "r²SCAN can choose the wrong magnetic order, or give one to a crystal that really has none."], "caution": "Some of these results are doubtful; see the notes after them.", "structure": {"cell": {"a": 6.192, "c": 7.596}, "sites": [["Rb", "1a", 0, 0, 0], ["Rb", "1b", "1/3", "2/3", 0.3343], ["Rb", "1c", "2/3", "1/3", 0.6649], ["La", "1a", 0, 0, 0.4952], ["Pu", "1b", "1/3", "2/3", 0.8422], ["Pu", "1c", "2/3", "1/3", 0.163], ["O", "3d", 0.1827, 0.8173, 0.6906], ["O", "3d", 0.4911, 0.5089, 0.9934], ["O", "3d", 0.8222, 0.1778, 0.3167]], "relaxed_in": "r²SCAN", "starting_structure": "a calculated one from the Alexandria database"}, "values": {"electron_mass_mₑ": 22, "electron_masses_by_direction_mₑ": {"in the ab plane": 24, "along c": 19}, "electron_density_of_states_mass_mₑ": 22, "effective_density_of_conduction_states_at_300_K_per_cm3": 2.5e+21, "conduction_bottom_at": "near k = (0.22, 0.22, 0.5)", "distance_to_the_next_conduction_band_of_its_spin_eV": 0.0, "distance_to_the_conduction_bottom_of_the_other_spin_eV": 0.02, "hole_mass_mₑ": 18, "hole_masses_by_direction_mₑ": {"in the ab plane": 16, "along c": 23}, "hole_density_of_states_mass_mₑ": 11, "effective_density_of_valence_states_at_300_K_per_cm3": 8.8e+20, "valence_top_at": "M", "distance_to_the_next_valence_band_of_its_spin_eV": 0.01, "distance_to_the_valence_top_of_the_other_spin_eV": 0.96}, "ground_state": {"method": "r²SCAN", "program": "dft", "energy_above_hull_meV_per_atom": 52, "magnetic_order": "ferrimagnetic"}, "notes_on_the_results": {"notes": ["HSE06 puts the conduction bottom at A, so the electrons' masses may differ from these.", "The gap of these bands, 1.02 eV, is well under HSE06's, 2.52, so their edges may be other states than the real ones, or have other shapes.", "The remaining notes are on the crystal's structure and ground state.", "The crystal's relaxation began in space group P-3m1 with 15 atoms in the primitive cell, and didn't keep that symmetry.", "The ground state's moments on plutonium are the spins alone, without the orbital moments that spin–orbit coupling brings. The real moments on plutonium, and their order, may be quite different, or they may vanish.", "Against the structure on which the magnetic orders were first compared, the lowest one's relaxation shifts atoms by up to 0.11 Å."], "on_the_method": {"known_error": "We have no test on magnets or on bands as narrow as its electrons' and holes', whose masses depend strongly on the functional, and whose real carriers often hop as small polarons."}}, "run_times": {"this_property": ["r²SCAN single point with band energies, 5 runs (15 atoms, 144 k-points, spin-polarised): from 46 s (bands at 38 k-points) to 2.9 min (bands at 320 k-points) on 16 vCPUs (Intel Xeon), summing to 10 min.", "r²SCAN single point with band energies (15 atoms, 144 k-points, bands at 1 k-point, spin-polarised): 2.5 min on 4 vCPUs (Intel Xeon).", "BoltzTraP2, band interpolation and Boltzmann transport (15 atoms, 13 bands, 226 irreducible k-points): 6 s on 4 vCPUs (AMD EPYC).", "Together these used 2.9 vCPU-hours."]}}